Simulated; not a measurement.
{"formula": "Sc6ZrSn", "space_group": "P4/mmm", "property": "altermagnetism and spin splitting", "method": {"name": "r²SCAN", "program": "dft", "known_error": "Its classing of a given order agreed with a second analysis for all 137 antiferromagnets in our tests, so it is as sure as the calculated order and structure."}, "notes": ["The values leave out spin–orbit coupling."], "caution": "The crystal's structure or ground state is in some doubt; see the notes after the results.", "values": {"is_altermagnet": false, "largest_spin_moment_within_a_sphere_μB": 0.38}, "structure": {"cell": {"a": 6.537, "c": 4.468}, "sites": [["Sc", "2e", 0, 0.5, 0.5], ["Sc", "4j", 0.2446, 0.2446, 0], ["Zr", "1b", 0, 0, 0.5], ["Sn", "1d", 0.5, 0.5, 0.5]], "relaxed_in": "r²SCAN", "starting_structure": "a calculated one from the Alexandria database"}, "ground_state": {"method": "r²SCAN", "program": "dft", "energy_above_hull_meV_per_atom": 95, "magnetic_order": "antiferromagnetic"}, "notes_on_the_results": {"notes": ["In the calculated order, spins are parallel out to 4.47 Å, and opposed in all of the Sc2–Sc2 pairs at 4.52 Å and in all at 4.62 Å. An element's sites are numbered as they come in the structure. The real crystal's pattern can be another.", "It isn't an altermagnet, since an inversion takes one spin's atoms to the other's, which makes the two spins' bands the same at every k-point. None of the orders that were searched is one.", "The remaining notes are on the crystal's structure and ground state.", "DFT often gives a metal weak moments that the real one lacks, so this one's may not be real.", "In its magnetic order, a distortion strains the crystal by up to 2.5% and shifts atoms by up to 0.03 Å, which is averaged out in the structure that is given."]}}